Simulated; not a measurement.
{"formula": "Y3Al5O12", "space_group": "Ia-3d", "property": "the elastic constants, and the bulk, shear and Young's moduli, in a hybrid", "method": {"name": "small strains in a hybrid, starting from the crystal as relaxed in HSEsol", "program": "dft", "run_in": "HSEsol", "as_run": ["The DFT code strained the relaxed crystal in HSEsol. Its stresses are corrected for a coarse k-mesh by runs of r²SCAN."], "in_general": "The crystal is strained slightly along each independent direction, in the hybrid that relaxed it and its own magnetic order. Each cell's atoms are relaxed on a coarse k-mesh, and r²SCAN's change of stress on a fine one corrects for that, except in a magnetic or correlated insulator, or where a strain nearly closes r²SCAN's gap. The moduli are Hill's means at 0 K. The DFT code relaxes the crystal and each strained cell's atoms, and gives the stresses. Our own scripts combine them and fit the constants."}, "notes": ["The DFT code strained the relaxed crystal in HSEsol. Its stresses are corrected for a coarse k-mesh by runs of r²SCAN."], "values": {"bulk_modulus_in_GPa": 195, "shear_modulus_in_GPa": 116, "Young's_modulus_in_GPa": 291}, "structure": {"cell": {"a": 11.915}, "sites": [["Y", "24c", 0.125, 0, 0.25], ["Al", "16a", 0, 0, 0], ["Al", "24d", 0.375, 0, 0.25], ["O", "96h", 0.0304, 0.051, 0.649]], "relaxed_in": "HSEsol", "starting_structure": "a measured one from the Crystallography Open Database"}, "notes_on_the_results": {"notes": ["Elastic constants in GPa (atoms relaxed under strains of about 1%): C₁₁ = 349, C₁₂ = 119, C₄₄ = 117.", "A polycrystal, by Hill's mean: bulk modulus 195 GPa, shear modulus 116 GPa, Young's modulus 291 GPa, Poisson's ratio 0.25.", "Held at the hybrid's lattice and not its own, and with its atoms relaxed, r²SCAN gives a bulk modulus of 207 GPa and a shear modulus of 118 GPa."]}, "run_times": {"this_calculation": ["r²SCAN relaxation in a fixed cell for the elastic constants, 3 runs (80 atoms, 3×3×3 k-mesh): from 26 s (4 steps) to 87 s (5 steps) on 16 vCPUs, summing to 2.5 min.", "HSEsol relaxation in a fixed cell for the elastic constants, 2 runs (80 atoms, 2 k-points, 4 steps): 5.5 to 9.9 min each on 16 vCPUs.", "r²SCAN single point for the elastic constants, 2 runs (80 atoms, 2 k-points): 22 s each on 4 vCPUs (Intel Xeon).", "r²SCAN single point for the elastic constants, 2 runs (80 atoms, 3×3×3 k-mesh): 12 to 16 s each on 16 vCPUs (AMD EPYC).", "Together these used 5.0 vCPU-hours."]}}